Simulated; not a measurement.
{"formula": "CuMnGaSe3", "space_group": "Cm", "property": "magnetocrystalline anisotropy and orbital moments", "method": {"name": "r²SCAN with spin–orbit coupling, in the projected form, by second variation", "program": "dft", "known_error": "On insulators with first-row d³ or high-spin d⁵ ions in our tests, it missed the measured anisotropy by up to 0.35 meV per magnetic atom. On eight of those in the DFT code, second variation missed by up to 0.13 meV, which was half of that crystal's measured value, and gave the wrong sign for one with a tiny anisotropy. r²SCAN has no unique form for spins that can tilt. On 60 random magnets with small cells, in the DFT code but with older PAW data and coarser k-meshes, the spin–orbit part in its multicollinear form, which we trust less, differed from the projected form's by a median of 21%, and had the other sign for 6. In the projected form, second variation came within 10% of self-consistent runs for 56 of the 58 of those that had both."}, "notes": ["In the calculated order, spins are opposed in all of the Mn–Mn pairs at 3.98 Å and in none at 5.72 Å. The real crystal's pattern can be another.", "The anisotropy is for 0 K, and includes the dipolar energy. We haven't tested the orbital moments against measurements.", "The remaining notes are on the crystal's structure and ground state.", "r²SCAN can choose the wrong magnetic order, or give one to a crystal that really has none."], "caution": "The crystal's structure or ground state is in some doubt; see the notes after the results.", "values": {"anisotropy_constant_MJ_per_m3": 0.11, "anisotropy_energy_meV_per_magnetic_atom": 0.096, "easy_axis": "[0.78 −0.07 1]", "hard_axis": "[0.01 1 0.01]", "direction_is_clear_of_the_known_error": false, "orbital_moments_μB": {"spins along [0.78 −0.07 1]": {"Mn": 0.015}, "spins along [−0.07 0 1]": {"Mn": 0.011}}}, "structure": {"cell": {"a": 13.312, "b": 3.984, "c": 5.724, "beta": 115.42}, "sites": [["Cu", "2a", 0, 0, 0], ["Mn", "2a", 0.3331, 0, 0.3249], ["Ga", "2a", 0.6611, 0, 0.6381], ["Se", "2a", 0.1585, 0, 0.8938], ["Se", "2a", 0.5013, 0, 0.2332], ["Se", "2a", 0.8334, 0, 0.5933]], "relaxed_in": "r²SCAN", "starting_structure": "a calculated one, made by putting other elements into a structure from the Materials Project or the Crystallography Open Database and relaxing it with the learned potential PET-OMat"}, "ground_state": {"method": "r²SCAN", "program": "dft", "energy_above_hull_meV_per_atom": 22, "magnetic_order": "antiferromagnetic"}, "notes_on_the_results": {"notes": ["Spin–orbit coupling is added to the collinear state by second variation. In r²SCAN the spin moments within atomic spheres are Mn ±4.23 μB. Without spin–orbit coupling, and on a rough k-mesh, the gap is about 0.7 eV.", "The easiest direction comes out as [0.78 −0.07 1]. Spins along [−0.07 0 1] cost 0.096 meV per magnetic atom more, and along [0.01 1 0.01], the hardest, 0.160. The barrier between the first two is K = 0.112 MJ/m³, to within about 0.001 from the k-points and their smearing. In our tests on insulators semilocal functionals have missed by as much as this K, so which direction is easiest is in some doubt. The order has less symmetry than the crystal, and this is for the domain whose spins are reversed by the shortest step along [110] and kept by that along [1 −1 0].", "In meV per magnetic atom, the energy along [−0.07 0 1] less that along [0.78 −0.07 1] is made of +0.101 from spin–orbit coupling in second variation and −0.005 from the dipolar fields between the atoms (without a sample's shape). Half the change in each element's spin–orbit energy is Cu +0.005, Mn +0.055, Ga +0.005, Se +0.036. That splits what two elements cause together equally between them, and would add up to the first part if second order were exact.", "Orbital moments are means over a site's atoms, projected on orthogonalised (Löwdin) atomic orbitals, in second variation, and positive where parallel to the atom's spin.", "The dipolar part is summed over the spin density of the run without spin–orbit coupling. It leaves out each atom's field on itself, taking an atom to be all the points that lie nearest to it. With touching spheres as the atoms, it would be −0.003 meV per magnetic atom, in place of −0.005.", "In its projected form, r²SCAN sees the spin density only along the direction that is being tested, so a tilt of the spins away from that direction has no exchange field.", "The finest k-mesh has 480 points, with a smearing of 0.05 eV. The directions are compared by their free energies at that smearing. The PAW data and the cutoff, of 528 eV, are the defaults of the DFT code.", "The remaining notes are on the crystal's structure and ground state.", "Without a U, the gap in r²SCAN of a compound with moments on an open d shell can be several times too narrow."]}, "run_times": {"this_property": ["r²SCAN single point (12 atoms, 60 k-points, spin-polarised): 44 s on 8 vCPUs (Intel Xeon).", "NumPy and SciPy, dipolar sum over the spin density: 6 s on 8 vCPUs (Intel Xeon).", "r²SCAN single point with force-theorem magnetic anisotropy, continued from the converged state (12 atoms, 60 k-points, 480-point k-mesh for the non-self-consistent bands, spin-polarised): 9.7 min on 8 vCPUs (Intel Xeon).", "Together these used 85 vCPU-minutes."]}}